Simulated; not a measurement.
{"formula": "YMn2Si2", "space_group": "I4/mmm", "property": "Bader charges", "method": {"name": "r²SCAN, with Bader's analysis of the density", "program": "our DFT code", "known_error": "In our tests on over 100 crystals, our DFT code's and VASP's mean charges of an element differed by 0.01 e in the median, and by about 0.3 e at most, in perchlorates, where our DFT code's match a calculation with all the electrons."}, "notes": ["A Bader charge is not an oxidation state: in a salt it's usually smaller, and in an alloy it also counts how the atoms share the space.", "Our own script averages the atoms' charges, and gives any maximum of the density on a bond between two like atoms of a non-metal or metalloid to those atoms.", "Electrons between the atoms, as in an electride, count as an atom's unless the density has a maximum there.", "The remaining notes are on the crystal's structure and ground state.", "r²SCAN can give a metal moments that are too large, or that the real one lacks, and can choose the wrong order."], "structure": {"cell": {"a": 3.882, "c": 10.485}, "sites": [["Y", "2a", 0, 0, 0], ["Mn", "4d", 0, 0.5, 0.25], ["Si", "4e", 0, 0, 0.3821]], "relaxed_in": "r²SCAN", "starting_structure": "a calculated one from the Materials Project"}, "values": {"mean_charges_e": {"Y": 1.68, "Mn": 0.13, "Si": -0.97}, "mean_basin_volumes_Å3": {"Y": 14.6, "Mn": 13.3, "Si": 18.9}}, "ground_state": {"method": "r²SCAN", "program": "our DFT code", "energy_above_hull_meV_per_atom": 0, "magnetic_order": "antiferromagnetic"}, "run_times": {"this_property": ["Our DFT code, r²SCAN single point with Bader charges (10 atoms, 588 k-points, spin-polarised): 17 s on 16 vCPUs (Intel Xeon)."]}}